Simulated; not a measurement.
{"material": "amorphous SiO₂/largely crystalline HfO₂ with an oxide layer of 50% Lu and 50% Nb, at 3.6×10¹⁴ cations/cm²", "family": "thinner and thicker dipole layers between amorphous silica and largely crystalline hafnia", "design": {"dopant": "Lu", "codopant": "Nb", "share": 50, "cations": 4}, "added_cations_1e14_per_cm2": {"Lu": 1.81, "Nb": 1.81}, "method": "Learned potentials made this structure. NEP89 quenched the two films, and PET-MAD relaxed them, and then, with every mass set to 25 u, melted the middle of the stack at 5000 K, held it at 3200 K for 4.5 ps, cooled it to 1400 K in 9 ps and then to 100 K, and relaxed it. r²SCAN at 500 eV (PAW, Γ point, dipole correction) then relaxed it for up to 12 steps, towards 0.12 eV/Å. Atoms tagged 0 stayed where the potentials put them, and those tagged 2 moved as one body. The undoped stacks' and crystalline oxides' values were calculated beforehand in the DFT code, with the same PAW files. A threshold shift is the vacuum step of a blank, which is the same stack with a layer of HfO₂, less this stack's. The blank's layer has as many cations as this one. What HSE06 adds to the blank is taken from a blank with eight. No cell was tested for whether bonds still join the silica to the hafnia.", "check_against_measurements": "At this dose the method failed its check. With La, Al and Y, mean shifts from the blank were 0.165 V off, where predicting no shift gives 0.166, though the three came out in the measured order. From the stack with no layer, which wasn't the check's zero, they were 0.05 V off. The measured values were interpolated or scaled from other doses, and the other elements and quantities are unchecked at this one. No measured shift was compared for Lu. No measured shift was compared for Nb.", "limits": "There is no silicon channel, gate metal or fixed charge, and the layer was put at the interface by hand. The potentials have no explicit long-range electrostatics. PET-MAD's energies favour large dipoles more than r²SCAN's do, so it probably exaggerates differences between layers. The slab's free faces can set its gap. The melt's height is fixed by an assumed volume for each oxide, which the added thickness mostly repeats.", "note": "This is one small glass. Its step scatters from glass to glass by 0.6 to 1.2 V, depending on the layer, so only the mean of many is a prediction. A state's shares are as the DFT code divides it among the atoms, and another division would give other shares.", "zero_of_the_shifts": "The blank only adds HfO₂ to HfO₂, which should shift nothing, yet its vacuum step lies 0.21 ± 0.05 V from that of the stack with no layer, for an unknown cause. So the zero of these shifts is unsure by about that much, and those from the blank were mostly more negative than the measured ones. This layer's mean shift is negative from the blank and positive from the stack with no layer, so the calculation doesn't show which way it moves a threshold.", "threshold_shift_of_all_cells_V": {"mean": -0.045, "standard_error": 0.076, "cells": 127, "mean_from_the_stack_with_no_layer": 0.175}, "r2SCAN": {"vacuum_step_hafnia_less_silica_eV": -1.35, "slab_gap_eV": 3.146, "highest_filled_state_shares": {"Si": 0.0, "O": 0.96, "Hf": 0.04, "Lu": 0.0, "Nb": 0.0}, "lowest_empty_state_shares": {"Si": 0.01, "O": 0.34, "Hf": 0.04, "Lu": 0.01, "Nb": 0.61}, "threshold_shift_V": -0.814, "largest_force_left_eV_per_angstrom": 0.09, "dopants": {"Lu": {"effective_coordination_number": 5.05, "oxygen_bond_angstrom": 2.165, "share_of_its_oxygens_on_Si": 0.78, "share_of_its_oxygens_on_Hf": 0.22}, "Nb": {"effective_coordination_number": 4.49, "oxygen_bond_angstrom": 1.911, "share_of_its_oxygens_on_Si": 0.33, "share_of_its_oxygens_on_Hf": 0.44}}, "Si_O_Si_bridges": 39, "oxygens_on_one_Si": 19, "O_O_bonds": 0}, "structure_from_the_learned_potentials": {"cell_angstrom": [10.5, 10.5, 28.0], "elements": "Si Si O O Si O Si O O O O O Si O O O Si O O O O Si O O Si O O O O O Si O O O O O O Si O O Si O O O Si O O O O O O Si O Si O O O Si O Si Si O Si Si Si Si Si O Si O Si O O O O Hf O Hf O O Hf O O Hf Hf Hf O Hf Hf O Hf O O O O O O O O Hf Hf O O O Hf Hf O Hf O O O O O Hf O O Hf Hf O O O Hf O O O O O Hf O O O Hf Hf O O O O Hf Hf Hf O O O O O Lu O Nb Nb O O O Lu O O O", "tags": "111011001010100101001111001110011000111011100111001000000111101000000110222122221111121121111222212122212212221121122211112111211122212211212121111111111111", "positions_angstrom": [[8.461, 7.607, 11.408], [2.026, 4.843, 10.432], [9.437, 7.781, 10.006], [8.092, 8.083, 7.78], [0.226, 2.893, 9.099], [9.398, 8.364, 12.41], [3.524, 4.917, 7.806], [3.116, 3.634, 6.861], [4.75, 10.213, 10.615], [4.098, 6.416, 5.314], [3.17, 1.683, 11.207], [0.769, 2.7, 5.885], [0.528, 4.11, 14.626], [2.774, 8.664, 6.284], [2.64, 6.227, 7.447], [7.739, 1.301, 9.582], [5.498, 5.743, 5.946], [0.646, 4.314, 9.768], [1.29, 6.825, 5.358], [4.812, 10.078, 5.878], [4.567, 7.874, 9.702], [5.551, 7.16, 10.778], [8.143, 1.408, 12.198], [6.997, 5.636, 14.111], [6.309, 0.128, 6.072], [5.06, 5.32, 7.453], [6.489, 7.93, 15.626], [0.888, 9.23, 15.933], [3.244, 4.657, 9.374], [6.863, 2.955, 7.515], [2.055, 2.389, 6.841], [6.062, 5.674, 10.321], [4.243, 7.495, 19.059], [10.346, 6.828, 7.699], [1.585, 2.335, 8.399], [8.13, 5.674, 8.793], [6.907, 8.049, 11.14], [6.79, 1.508, 13.176], [5.583, 1.684, 12.097], [6.619, 6.899, 5.89], [8.467, 2.098, 10.769], [10.056, 2.066, 10.342], [1.753, 6.363, 10.955], [3.594, 10.123, 8.313], [2.75, 7.057, 6.053], [7.865, 3.614, 10.605], [8.41, 5.973, 11.455], [5.249, 2.036, 9.441], [6.418, 1.572, 5.313], [9.166, 7.465, 5.458], [6.945, 2.85, 13.999], [3.431, 10.082, 6.707], [10.021, 4.987, 5.948], [7.791, 7.989, 6.173], [2.642, 0.963, 6.343], [6.151, 4.342, 5.339], [6.517, 0.387, 7.657], [0.71, 3.974, 17.582], [1.028, 5.46, 13.985], [3.726, 9.311, 9.729], [4.708, 1.308, 10.804], [9.66, 3.036, 7.868], [7.61, 5.163, 10.287], [9.029, 7.041, 8.62], [10.364, 6.546, 6.088], [6.956, 3.012, 5.882], [6.589, 1.735, 8.543], [8.534, 3.008, 5.486], [9.867, 3.431, 6.293], [2.491, 4.132, 11.839], [7.559, 7.572, 16.834], [7.341, 9.453, 5.62], [6.036, 7.492, 22.681], [8.428, 9.241, 20.674], [3.228, 0.491, 22.628], [5.509, 6.79, 14.07], [5.706, 2.242, 20.87], [9.845, 0.488, 21.159], [6.035, 0.492, 22.681], [3.178, 9.242, 20.672], [8.774, 5.705, 18.545], [3.492, 9.852, 16.339], [0.066, 5.459, 17.454], [5.433, 9.721, 15.615], [2.582, 1.958, 18.627], [7.179, 9.241, 22.258], [9.807, 7.567, 19.015], [8.86, 2.213, 18.42], [4.594, 7.491, 21.154], [3.468, 5.719, 16.932], [0.263, 9.131, 17.915], [1.478, 3.861, 15.999], [2.266, 9.212, 10.349], [5.706, 5.741, 20.869], [3.178, 2.242, 20.672], [0.786, 0.488, 22.684], [3.178, 5.744, 20.672], [7.993, 2.578, 16.733], [8.476, 3.992, 22.633], [5.902, 2.89, 18.114], [1.931, 5.738, 22.259], [6.035, 3.992, 22.683], [0.456, 9.24, 20.871], [0.838, 2.847, 13.577], [7.18, 5.74, 22.259], [1.931, 2.239, 22.259], [8.546, 8.93, 17.0], [7.18, 2.24, 22.26], [0.786, 3.989, 22.687], [3.226, 3.991, 22.627], [5.708, 3.949, 16.364], [7.169, 7.467, 18.426], [8.427, 2.242, 20.675], [3.578, 9.343, 18.401], [5.726, 9.558, 17.608], [3.227, 7.492, 22.63], [9.843, 7.489, 21.159], [4.594, 3.992, 21.155], [1.765, 0.031, 18.432], [1.892, 7.948, 18.212], [7.361, 4.064, 18.7], [2.738, 6.145, 18.624], [0.455, 5.739, 20.872], [7.033, 1.095, 18.648], [0.416, 2.335, 17.707], [9.484, 0.162, 18.843], [0.455, 2.24, 20.874], [3.747, 4.058, 15.92], [3.726, 2.342, 17.068], [1.851, 8.146, 13.326], [0.787, 7.489, 22.684], [1.932, 9.238, 22.258], [9.843, 3.989, 21.16], [8.103, 6.063, 16.593], [8.476, 7.492, 22.634], [8.477, 0.49, 22.632], [4.203, 0.652, 19.091], [7.53, 9.625, 18.726], [4.595, 0.493, 21.156], [7.583, 4.112, 15.319], [5.706, 9.242, 20.868], [9.79, 3.955, 19.108], [8.427, 5.743, 20.674], [4.535, 3.842, 19.117], [9.508, 4.036, 15.009], [2.638, 6.096, 12.964], [1.988, 4.074, 18.611], [2.495, 2.293, 12.907], [2.315, 9.358, 14.723], [3.624, 2.895, 14.137], [4.107, 5.508, 14.417], [2.292, 0.441, 13.77], [0.819, 8.226, 11.379], [4.758, 6.939, 12.184], [4.263, 8.563, 14.429], [6.392, 0.308, 14.229]]}, "structure_after_r2SCAN": {"cell_angstrom": [10.5, 10.5, 28.0], "elements": "Si Si O O Si O Si O O O O O Si O O O Si O O O O Si O O Si O O O O O Si O O O O O O Si O O Si O O O Si O O O O O O Si O Si O O O Si O Si Si O Si Si Si Si Si O Si O Si O O O O Hf O Hf O O Hf O O Hf Hf Hf O Hf Hf O Hf O O O O O O O O Hf Hf O O O Hf Hf O Hf O O O O O Hf O O Hf Hf O O O Hf O O O O O Hf O O O Hf Hf O O O O Hf Hf Hf O O O O O Lu O Nb Nb O O O Lu O O O", "tags": "111011001010100101001111001110011000111011100111001000000111101000000110222122221111121121111222212122212212221121122211112111211122212211212121111111111111", "positions_angstrom": [[8.491, 7.657, 11.382], [2.047, 4.986, 10.406], [9.468, 7.791, 9.989], [8.092, 8.083, 7.78], [0.251, 2.958, 9.086], [9.389, 8.438, 12.398], [3.524, 4.917, 7.806], [3.116, 3.634, 6.861], [4.724, 10.366, 10.682], [4.098, 6.416, 5.314], [3.214, 1.939, 11.238], [0.769, 2.7, 5.885], [0.687, 4.516, 14.64], [2.774, 8.664, 6.284], [2.64, 6.227, 7.447], [7.751, 1.335, 9.587], [5.498, 5.743, 5.946], [0.69, 4.382, 9.748], [1.29, 6.825, 5.358], [4.812, 10.078, 5.878], [4.594, 8.017, 9.683], [5.602, 7.316, 10.734], [8.211, 1.587, 12.202], [7.16, 6.098, 14.048], [6.309, 0.128, 6.072], [5.06, 5.32, 7.453], [6.63, 8.379, 15.582], [1.07, 9.607, 15.87], [3.27, 4.698, 9.378], [6.863, 2.955, 7.515], [2.055, 2.389, 6.841], [6.038, 5.795, 10.32], [4.491, 8.055, 18.98], [10.346, 6.828, 7.699], [1.585, 2.335, 8.399], [8.13, 5.674, 8.793], [6.982, 8.167, 11.026], [6.88, 1.878, 13.139], [5.645, 1.927, 12.073], [6.619, 6.899, 5.89], [8.476, 2.197, 10.731], [10.063, 2.169, 10.334], [1.793, 6.531, 10.855], [3.594, 10.123, 8.313], [2.75, 7.057, 6.053], [7.803, 3.676, 10.567], [8.392, 6.028, 11.437], [5.255, 2.093, 9.416], [6.418, 1.572, 5.313], [9.166, 7.465, 5.458], [7.101, 3.292, 13.836], [3.431, 10.082, 6.707], [10.021, 4.987, 5.948], [7.791, 7.989, 6.173], [2.642, 0.963, 6.343], [6.151, 4.342, 5.339], [6.517, 0.387, 7.657], [0.886, 4.543, 17.605], [1.142, 5.825, 13.884], [3.742, 9.436, 9.771], [4.719, 1.473, 10.833], [9.66, 3.036, 7.868], [7.568, 5.227, 10.282], [9.029, 7.041, 8.62], [10.364, 6.546, 6.088], [6.956, 3.012, 5.882], [6.589, 1.735, 8.543], [8.534, 3.008, 5.486], [9.867, 3.431, 6.293], [2.563, 4.385, 11.846], [7.76, 8.097, 16.748], [7.341, 9.453, 5.62], [6.28, 8.081, 22.601], [8.672, 9.83, 20.594], [3.473, 1.08, 22.548], [5.633, 7.198, 14.052], [5.951, 2.831, 20.79], [10.089, 1.077, 21.079], [6.28, 1.081, 22.601], [3.423, 9.832, 20.592], [8.99, 6.276, 18.448], [3.646, 10.226, 16.288], [0.311, 6.059, 17.409], [5.57, 10.141, 15.589], [2.765, 2.493, 18.574], [7.424, 9.83, 22.178], [10.007, 8.161, 18.946], [9.05, 2.763, 18.331], [4.838, 8.081, 21.074], [3.7, 6.288, 16.836], [0.495, 9.659, 17.842], [1.677, 4.401, 15.997], [2.282, 9.36, 10.387], [5.951, 6.33, 20.789], [3.422, 2.832, 20.592], [1.031, 1.077, 22.604], [3.422, 6.334, 20.592], [8.089, 3.028, 16.668], [8.721, 4.581, 22.553], [6.114, 3.41, 18.055], [2.176, 6.328, 22.179], [6.28, 4.582, 22.603], [0.701, 9.829, 20.791], [0.996, 3.188, 13.678], [7.425, 6.33, 22.18], [2.176, 2.828, 22.179], [8.72, 9.471, 16.886], [7.425, 2.829, 22.18], [1.03, 4.578, 22.607], [3.471, 4.58, 22.547], [5.894, 4.459, 16.298], [7.397, 8.005, 18.35], [8.672, 2.832, 20.595], [3.795, 9.894, 18.355], [5.926, 10.106, 17.551], [3.472, 8.081, 22.55], [10.088, 8.078, 21.08], [4.839, 4.581, 21.075], [1.974, 0.578, 18.348], [2.118, 8.486, 18.203], [7.636, 4.567, 18.608], [3.002, 6.693, 18.546], [0.7, 6.328, 20.792], [7.244, 1.627, 18.646], [0.606, 2.888, 17.653], [9.698, 0.712, 18.743], [0.7, 2.829, 20.794], [3.908, 4.56, 15.9], [3.945, 2.853, 17.051], [1.985, 8.444, 13.264], [1.032, 8.078, 22.604], [2.177, 9.827, 22.178], [10.088, 4.578, 21.08], [8.319, 6.593, 16.522], [8.721, 8.081, 22.554], [8.721, 1.079, 22.552], [4.416, 1.222, 19.022], [7.763, 10.168, 18.651], [4.84, 1.082, 21.076], [7.72, 4.531, 15.202], [5.95, 9.831, 20.788], [10.062, 4.526, 19.005], [8.672, 6.332, 20.594], [4.809, 4.484, 19.027], [9.677, 4.464, 15.077], [2.791, 6.388, 12.864], [2.228, 4.62, 18.56], [2.634, 2.627, 12.96], [2.482, 9.669, 14.645], [3.78, 3.29, 14.148], [4.243, 5.892, 14.349], [2.465, 0.779, 13.763], [0.818, 8.364, 11.38], [4.852, 7.228, 12.169], [4.417, 8.963, 14.358], [6.515, 0.769, 14.274]]}, "run_times": ["melt and quench of 2 cells with the learned potential PET-MAD, 64 runs (156 atoms): 2,317 to 8,830 s each on 4 vCPUs (AMD EPYC, Intel Xeon).", "r²SCAN relaxation, 128 runs (156 atoms): 82 to 700 s each on 16 vCPUs (AMD EPYC, Intel Xeon).", "HSE06 single point, 4 runs (156 atoms): 394 to 645 s each on 16 vCPUs (AMD EPYC, Intel Xeon)."]}